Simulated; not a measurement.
{"series": "HCl splitting across Si–O in amorphous films", "what_changes": "the film", "about": "These values are gathered from the members' own records, and the series may have further members that aren't given here. A pair of members is compared in the methods that have both. The methods disagree on it if two put it in opposite orders, each by more than any stated margin, and it's otherwise too close to tell if one is within that margin. Signs are counted likewise. A percentage is null where the mean size is within the margin. Agreement between methods doesn't show that they're right.", "quantities": [{"quantity": "the lowest top over the free gas, in eV", "methods_and_checks": ["Plane-wave PAW DFT in VASP 6.6.1, at Γ, in periodic amorphous cells with no surface, which a learned potential quenched or annealed and DFT relaxed. The learned potential PET-MAD searched the bonds, and r²SCAN+rVV10 repeated a few. The other methods are single points at its structures. A molecule H–Y splits across a bond M–X, to give M–Y and X–H. It reacts, with no second one to help it, and energies have no zero-point term. A top is a path's highest saddle, and its barrier counts from the lowest minimum found before it, inside the film. A lowest value is among the few bonds that DFT repeated, and a typical one is a mean over about three near the potential's median. Energies over the free gas include the strain of making room in a cell of fixed volume, which a surface would spare, and which can outweigh the bonds' own energies in a dense film or for a large molecule. At a metal, Y usually ends among several cations, of which M is only one and needn't be the nearest, so a film's different bonds can give much the same products. In a silicate X may have no second Si, so that the reaction there cuts no bridge between two Si. These reactions missed our thin check against measurements: the lowest energies of reaction were about 1.1 eV (530%) too low, the measured ones lay between our lowest and typical ones, and one of three orders was wrong. In small molecules all four functionals put such tops about 0.2 eV (15%) under CCSD(T)'s, so their agreement doesn't bound the error. A typical value is also unsure by about 0.2 eV (11 to 27%), from the choice of bonds. In films with a metal, a harder search moved values by up to 0.4 eV (about half their size), and a large molecule's typical ones by far more."], "members": [{"member": "amorphous Al₂SiO₅", "note": "Of the 6 bonds studied, the molecule splits at another bond first at 2 and falls apart with no barrier once it's put there at 1. The lowest start with no barrier lies about 1.0 eV over the free gas, in r²SCAN+rVV10. M and X stay bonded. With the gas taken from the path's start, the film relaxes to a form 0.13 eV over its first, so energies over the bare film may be too high by as much, and the barrier off by as much.", "r²SCAN+rVV10": 0.87, "r²SCAN": 1.19, "rev-vdW-DF2": 1.07, "PBE0-D3(BJ)": 0.88}, {"member": "amorphous HfSiO₄", "note": "None is given, as at a bond that DFT didn't try or didn't finish the potential puts the path 0.9 eV or more under DFT's lowest. Of the 6 bonds studied, the molecule splits at another bond first at 4."}, {"member": "amorphous Hf₂Si₂O₅N₂", "note": "Of the 6 bonds studied, the molecule falls apart with no barrier once it's put there at 1 and splits at another bond first at 2. The lowest start with no barrier lies about 4.2 eV over the free gas, in r²SCAN+rVV10. M and X stay bonded. The path's stretches weren't all joined by saddles' own descents, so it may have a further hump.", "r²SCAN+rVV10": 0.52, "r²SCAN": 0.89, "rev-vdW-DF2": 0.64, "PBE0-D3(BJ)": 0.52}, {"member": "amorphous La₂Si₂O₇", "note": "Of the 5 bonds studied, the molecule falls apart with no barrier once it's put there at 3 and splits at another bond first at 1. The lowest start with no barrier lies about 1.2 eV over the free gas, in r²SCAN+rVV10."}, {"member": "amorphous MgSiO₃", "note": "Of the 7 bonds studied, the molecule splits at another bond first at 4 and falls apart with no barrier once it's put there at 3. The lowest start with no barrier lies about 1.4 eV over the free gas, in r²SCAN+rVV10."}, {"member": "amorphous SiOCN with 11% H", "r²SCAN+rVV10": 0.35, "r²SCAN": 0.65, "rev-vdW-DF2": 0.38, "PBE0-D3(BJ)": 0.41}, {"member": "amorphous SiO₂", "note": "The path's stretches weren't all joined by saddles' own descents, so it may have a further hump.", "r²SCAN+rVV10": 0.68, "r²SCAN": 0.96, "rev-vdW-DF2": 0.58, "PBE0-D3(BJ)": 0.7}, {"member": "amorphous SiO₂ of low density", "note": "M and X stay bonded.", "r²SCAN+rVV10": 0.6, "r²SCAN": 0.8, "rev-vdW-DF2": 0.55, "PBE0-D3(BJ)": 0.63}, {"member": "amorphous SiO₂ of ordinary density, built by bond switching", "note": "M and X stay bonded.", "r²SCAN+rVV10": 0.47, "r²SCAN": 0.77, "rev-vdW-DF2": 0.54, "PBE0-D3(BJ)": 0.54}, {"member": "amorphous SiO₂ with one OH group to six Si", "note": "The path's stretches weren't all joined by saddles' own descents, so it may have a further hump.", "r²SCAN+rVV10": 0.63, "r²SCAN": 0.89, "rev-vdW-DF2": 0.59, "PBE0-D3(BJ)": 0.68}, {"member": "amorphous SiOₓ with x = 1.5", "r²SCAN+rVV10": 0.23, "r²SCAN": 0.51, "rev-vdW-DF2": 0.21, "PBE0-D3(BJ)": 0.23}, {"member": "amorphous SiOₓ with x = 1.75", "r²SCAN+rVV10": 0.25, "r²SCAN": 0.53, "rev-vdW-DF2": 0.27, "PBE0-D3(BJ)": 0.28}, {"member": "amorphous Si₂N₂O", "note": "Of the 5 bonds studied, the molecule splits at another bond first at 1. By the potential, the molecule splits at another bond first at 4 of 24 random bonds, so it may have easier ways to react. M and X stay bonded.", "r²SCAN+rVV10": 0.33, "r²SCAN": 0.71, "rev-vdW-DF2": 0.39, "PBE0-D3(BJ)": 0.33}, {"member": "amorphous Si₄O₅N₂", "r²SCAN+rVV10": 0.03, "r²SCAN": 0.34, "rev-vdW-DF2": 0.09, "PBE0-D3(BJ)": 0.08}, {"member": "amorphous Zn₂SiO₄", "note": "Of the 7 bonds studied, the molecule splits at another bond first at 5 and falls apart with no barrier once it's put there at 2. The lowest start with no barrier lies about 3.3 eV over the free gas, in r²SCAN+rVV10."}, {"member": "amorphous silicon oxycarbide with 9% C and no H", "r²SCAN+rVV10": 0.11, "r²SCAN": 0.35, "rev-vdW-DF2": 0.11, "PBE0-D3(BJ)": 0.13}, {"member": "borophosphosilicate glass with three B and two P to 14 Si", "note": "The path's stretches weren't all joined by saddles' own descents, so it may have a further hump.", "r²SCAN+rVV10": 0.74, "r²SCAN": 1.03, "rev-vdW-DF2": 0.71, "PBE0-D3(BJ)": 0.82}, {"member": "borosilicate glass with four B to 15 Si", "r²SCAN+rVV10": 0.75, "r²SCAN": 1.01, "rev-vdW-DF2": 0.7, "PBE0-D3(BJ)": 0.78}, {"member": "densified amorphous SiO₂", "note": "The path's stretches weren't all joined by saddles' own descents, so it may have a further hump.", "r²SCAN+rVV10": 0.62, "r²SCAN": 0.94, "rev-vdW-DF2": 0.74, "PBE0-D3(BJ)": 0.68}, {"member": "fluorosilicate glass (SiOF) with 7% F", "r²SCAN+rVV10": 0.82, "r²SCAN": 1.11, "rev-vdW-DF2": 0.83, "PBE0-D3(BJ)": 0.88}, {"member": "organosilicate glass (SiCOH) with CH₂ as a quarter of its bridges", "note": "M and X stay bonded.", "r²SCAN+rVV10": 0.83, "r²SCAN": 1.11, "rev-vdW-DF2": 0.78, "PBE0-D3(BJ)": 0.88}, {"member": "organosilicate glass (SiCOH) with one methyl group to each Si", "r²SCAN+rVV10": 0.81, "r²SCAN": 1.04, "rev-vdW-DF2": 0.75, "PBE0-D3(BJ)": 0.81}, {"member": "organosilicate glass (SiCOH) with one methyl group to three Si", "r²SCAN+rVV10": 0.76, "r²SCAN": 0.99, "rev-vdW-DF2": 0.78, "PBE0-D3(BJ)": 0.78}, {"member": "organosilicate glass (SiCOH) with two methyl groups to three Si", "r²SCAN+rVV10": 0.74, "r²SCAN": 0.98, "rev-vdW-DF2": 0.74, "PBE0-D3(BJ)": 0.76}, {"member": "phosphosilicate glass with one P to eight Si", "r²SCAN+rVV10": 0.58, "r²SCAN": 0.85, "rev-vdW-DF2": 0.62, "PBE0-D3(BJ)": 0.64}, {"member": "porous organosilicate glass (SiCOH) with two methyl groups to three Si", "note": "The path's stretches weren't all joined by saddles' own descents, so it may have a further hump.", "r²SCAN+rVV10": 0.85, "r²SCAN": 1.05, "rev-vdW-DF2": 0.85, "PBE0-D3(BJ)": 0.85}], "agreement": {"margin": 0.1, "all methods": {"on_each_member's_sign": {"agree": 21, "disagree": 0, "too_close_to_tell": 1}, "on_each_pair's_order": {"agree": 145, "disagree": 0, "too_close_to_tell": 86}}, "r²SCAN against r²SCAN+rVV10": {"on_each_member's_sign": {"agree": 21, "disagree": 0, "too_close_to_tell": 1}, "on_each_pair's_order": {"agree": 158, "disagree": 0, "too_close_to_tell": 73}, "mean_difference": 0.279, "mean_absolute_difference_as_percent_of_the_mean_size": 48.8, "mean_absolute_difference_in_changes_between_members_as_percent_of_their_mean_size": 18.3}, "rev-vdW-DF2 against r²SCAN+rVV10": {"on_each_member's_sign": {"agree": 21, "disagree": 0, "too_close_to_tell": 1}, "on_each_pair's_order": {"agree": 158, "disagree": 0, "too_close_to_tell": 73}, "mean_difference": 0.0159, "mean_absolute_difference_as_percent_of_the_mean_size": 9.1, "mean_absolute_difference_in_changes_between_members_as_percent_of_their_mean_size": 27.3}, "PBE0-D3(BJ) against r²SCAN+rVV10": {"on_each_member's_sign": {"agree": 21, "disagree": 0, "too_close_to_tell": 1}, "on_each_pair's_order": {"agree": 163, "disagree": 0, "too_close_to_tell": 68}, "mean_difference": 0.0327, "mean_absolute_difference_as_percent_of_the_mean_size": 5.7, "mean_absolute_difference_in_changes_between_members_as_percent_of_their_mean_size": 10.4}}}, {"quantity": "the barrier at the bond with the lowest top, in eV", "methods_and_checks": ["Plane-wave PAW DFT in VASP 6.6.1, at Γ, in periodic amorphous cells with no surface, which a learned potential quenched or annealed and DFT relaxed. The learned potential PET-MAD searched the bonds, and r²SCAN+rVV10 repeated a few. The other methods are single points at its structures. A molecule H–Y splits across a bond M–X, to give M–Y and X–H. It reacts, with no second one to help it, and energies have no zero-point term. A top is a path's highest saddle, and its barrier counts from the lowest minimum found before it, inside the film. A lowest value is among the few bonds that DFT repeated, and a typical one is a mean over about three near the potential's median. Energies over the free gas include the strain of making room in a cell of fixed volume, which a surface would spare, and which can outweigh the bonds' own energies in a dense film or for a large molecule. At a metal, Y usually ends among several cations, of which M is only one and needn't be the nearest, so a film's different bonds can give much the same products. In a silicate X may have no second Si, so that the reaction there cuts no bridge between two Si. These reactions missed our thin check against measurements: the lowest energies of reaction were about 1.1 eV (530%) too low, the measured ones lay between our lowest and typical ones, and one of three orders was wrong. In small molecules all four functionals put such tops about 0.2 eV (15%) under CCSD(T)'s, so their agreement doesn't bound the error. A typical value is also unsure by about 0.2 eV (11 to 27%), from the choice of bonds. In films with a metal, a harder search moved values by up to 0.4 eV (about half their size), and a large molecule's typical ones by far more."], "members": [{"member": "amorphous Al₂SiO₅", "note": "Of the 6 bonds studied, the molecule splits at another bond first at 2 and falls apart with no barrier once it's put there at 1. M and X stay bonded. With the gas taken from the path's start, the film relaxes to a form 0.13 eV over its first, so energies over the bare film may be too high by as much, and the barrier off by as much.", "r²SCAN+rVV10": 0.6, "r²SCAN": 0.61, "rev-vdW-DF2": 0.6, "PBE0-D3(BJ)": 0.59}, {"member": "amorphous HfSiO₄", "note": "None is given, as at a bond that DFT didn't try or didn't finish the potential puts the path 0.9 eV or more under DFT's lowest. Of the 6 bonds studied, the molecule splits at another bond first at 4."}, {"member": "amorphous Hf₂Si₂O₅N₂", "note": "Of the 6 bonds studied, the molecule falls apart with no barrier once it's put there at 1 and splits at another bond first at 2. M and X stay bonded. The path's stretches weren't all joined by saddles' own descents, so it may have a further hump.", "r²SCAN+rVV10": 0.39, "r²SCAN": 0.39, "rev-vdW-DF2": 0.37, "PBE0-D3(BJ)": 0.39}, {"member": "amorphous La₂Si₂O₇", "note": "Of the 5 bonds studied, the molecule falls apart with no barrier once it's put there at 3 and splits at another bond first at 1."}, {"member": "amorphous MgSiO₃", "note": "Of the 7 bonds studied, the molecule splits at another bond first at 4 and falls apart with no barrier once it's put there at 3."}, {"member": "amorphous SiOCN with 11% H", "r²SCAN+rVV10": 0.89, "r²SCAN": 0.93, "rev-vdW-DF2": 0.92, "PBE0-D3(BJ)": 0.97}, {"member": "amorphous SiO₂", "note": "The path's stretches weren't all joined by saddles' own descents, so it may have a further hump.", "r²SCAN+rVV10": 1.02, "r²SCAN": 1.03, "rev-vdW-DF2": 0.85, "PBE0-D3(BJ)": 1.01}, {"member": "amorphous SiO₂ of low density", "note": "M and X stay bonded.", "r²SCAN+rVV10": 0.95, "r²SCAN": 0.97, "rev-vdW-DF2": 0.89, "PBE0-D3(BJ)": 0.99}, {"member": "amorphous SiO₂ of ordinary density, built by bond switching", "note": "M and X stay bonded.", "r²SCAN+rVV10": 0.6, "r²SCAN": 0.6, "rev-vdW-DF2": 0.53, "PBE0-D3(BJ)": 0.62}, {"member": "amorphous SiO₂ with one OH group to six Si", "note": "The path's stretches weren't all joined by saddles' own descents, so it may have a further hump.", "r²SCAN+rVV10": 1.06, "r²SCAN": 1.08, "rev-vdW-DF2": 1.05, "PBE0-D3(BJ)": 1.11}, {"member": "amorphous SiOₓ with x = 1.5", "r²SCAN+rVV10": 0.66, "r²SCAN": 0.65, "rev-vdW-DF2": 0.57, "PBE0-D3(BJ)": 0.62}, {"member": "amorphous SiOₓ with x = 1.75", "r²SCAN+rVV10": 0.59, "r²SCAN": 0.58, "rev-vdW-DF2": 0.5, "PBE0-D3(BJ)": 0.58}, {"member": "amorphous Si₂N₂O", "note": "Of the 5 bonds studied, the molecule splits at another bond first at 1. By the potential, the molecule splits at another bond first at 4 of 24 random bonds, so it may have easier ways to react. M and X stay bonded.", "r²SCAN+rVV10": 0.39, "r²SCAN": 0.39, "rev-vdW-DF2": 0.38, "PBE0-D3(BJ)": 0.4}, {"member": "amorphous Si₄O₅N₂", "r²SCAN+rVV10": 0.52, "r²SCAN": 0.53, "rev-vdW-DF2": 0.54, "PBE0-D3(BJ)": 0.55}, {"member": "amorphous Zn₂SiO₄", "note": "Of the 7 bonds studied, the molecule splits at another bond first at 5 and falls apart with no barrier once it's put there at 2."}, {"member": "amorphous silicon oxycarbide with 9% C and no H", "r²SCAN+rVV10": 0.66, "r²SCAN": 0.65, "rev-vdW-DF2": 0.62, "PBE0-D3(BJ)": 0.67}, {"member": "borophosphosilicate glass with three B and two P to 14 Si", "note": "The path's stretches weren't all joined by saddles' own descents, so it may have a further hump.", "r²SCAN+rVV10": 1.33, "r²SCAN": 1.36, "rev-vdW-DF2": 1.21, "PBE0-D3(BJ)": 1.37}, {"member": "borosilicate glass with four B to 15 Si", "r²SCAN+rVV10": 1.09, "r²SCAN": 1.09, "rev-vdW-DF2": 0.96, "PBE0-D3(BJ)": 1.07}, {"member": "densified amorphous SiO₂", "note": "The path's stretches weren't all joined by saddles' own descents, so it may have a further hump.", "r²SCAN+rVV10": 0.62, "r²SCAN": 0.63, "rev-vdW-DF2": 0.61, "PBE0-D3(BJ)": 0.62}, {"member": "fluorosilicate glass (SiOF) with 7% F", "r²SCAN+rVV10": 1.3, "r²SCAN": 1.33, "rev-vdW-DF2": 1.26, "PBE0-D3(BJ)": 1.33}, {"member": "organosilicate glass (SiCOH) with CH₂ as a quarter of its bridges", "note": "M and X stay bonded.", "r²SCAN+rVV10": 1.31, "r²SCAN": 1.37, "rev-vdW-DF2": 1.26, "PBE0-D3(BJ)": 1.39}, {"member": "organosilicate glass (SiCOH) with one methyl group to each Si", "r²SCAN+rVV10": 1.3, "r²SCAN": 1.32, "rev-vdW-DF2": 1.24, "PBE0-D3(BJ)": 1.3}, {"member": "organosilicate glass (SiCOH) with one methyl group to three Si", "r²SCAN+rVV10": 1.16, "r²SCAN": 1.21, "rev-vdW-DF2": 1.2, "PBE0-D3(BJ)": 1.2}, {"member": "organosilicate glass (SiCOH) with two methyl groups to three Si", "r²SCAN+rVV10": 0.98, "r²SCAN": 0.97, "rev-vdW-DF2": 0.89, "PBE0-D3(BJ)": 0.97}, {"member": "phosphosilicate glass with one P to eight Si", "r²SCAN+rVV10": 0.95, "r²SCAN": 0.96, "rev-vdW-DF2": 0.92, "PBE0-D3(BJ)": 1.0}, {"member": "porous organosilicate glass (SiCOH) with two methyl groups to three Si", "note": "The path's stretches weren't all joined by saddles' own descents, so it may have a further hump.", "r²SCAN+rVV10": 1.27, "r²SCAN": 1.31, "rev-vdW-DF2": 1.25, "PBE0-D3(BJ)": 1.27}], "agreement": {"margin": 0.1, "all methods": {"on_each_member's_sign": {"agree": 22, "disagree": 0}, "on_each_pair's_order": {"agree": 174, "disagree": 0, "too_close_to_tell": 57}}, "r²SCAN against r²SCAN+rVV10": {"on_each_member's_sign": {"agree": 22, "disagree": 0}, "on_each_pair's_order": {"agree": 184, "disagree": 0, "too_close_to_tell": 47}, "mean_difference": 0.0145, "mean_absolute_difference_as_percent_of_the_mean_size": 2.0, "mean_absolute_difference_in_changes_between_members_as_percent_of_their_mean_size": 6.2}, "rev-vdW-DF2 against r²SCAN+rVV10": {"on_each_member's_sign": {"agree": 22, "disagree": 0}, "on_each_pair's_order": {"agree": 174, "disagree": 0, "too_close_to_tell": 57}, "mean_difference": -0.0464, "mean_absolute_difference_as_percent_of_the_mean_size": 6.1, "mean_absolute_difference_in_changes_between_members_as_percent_of_their_mean_size": 16.7}, "PBE0-D3(BJ) against r²SCAN+rVV10": {"on_each_member's_sign": {"agree": 22, "disagree": 0}, "on_each_pair's_order": {"agree": 178, "disagree": 0, "too_close_to_tell": 53}, "mean_difference": 0.0173, "mean_absolute_difference_as_percent_of_the_mean_size": 3.0, "mean_absolute_difference_in_changes_between_members_as_percent_of_their_mean_size": 9.8}}}, {"quantity": "the lowest energy of reaction, in eV", "methods_and_checks": ["Plane-wave PAW DFT in VASP 6.6.1, at Γ, in periodic amorphous cells with no surface, which a learned potential quenched or annealed and DFT relaxed. The learned potential PET-MAD searched the bonds, and r²SCAN+rVV10 repeated a few. The other methods are single points at its structures. A molecule H–Y splits across a bond M–X, to give M–Y and X–H. It reacts, with no second one to help it, and energies have no zero-point term. A top is a path's highest saddle, and its barrier counts from the lowest minimum found before it, inside the film. A lowest value is among the few bonds that DFT repeated, and a typical one is a mean over about three near the potential's median. Energies over the free gas include the strain of making room in a cell of fixed volume, which a surface would spare, and which can outweigh the bonds' own energies in a dense film or for a large molecule. At a metal, Y usually ends among several cations, of which M is only one and needn't be the nearest, so a film's different bonds can give much the same products. In a silicate X may have no second Si, so that the reaction there cuts no bridge between two Si. These reactions missed our thin check against measurements: the lowest energies of reaction were about 1.1 eV (530%) too low, the measured ones lay between our lowest and typical ones, and one of three orders was wrong. In small molecules all four functionals put such tops about 0.2 eV (15%) under CCSD(T)'s, so their agreement doesn't bound the error. A typical value is also unsure by about 0.2 eV (11 to 27%), from the choice of bonds. In films with a metal, a harder search moved values by up to 0.4 eV (about half their size), and a large molecule's typical ones by far more."], "members": [{"member": "amorphous Al₂SiO₅", "r²SCAN+rVV10": 0.01, "r²SCAN": 0.33, "rev-vdW-DF2": 0.2, "PBE0-D3(BJ)": -0.04}, {"member": "amorphous HfSiO₄", "note": "M and X stay bonded.", "r²SCAN+rVV10": -0.64, "r²SCAN": -0.3, "rev-vdW-DF2": -0.48, "PBE0-D3(BJ)": -0.69}, {"member": "amorphous Hf₂Si₂O₅N₂", "note": "M and X stay bonded.", "r²SCAN+rVV10": -0.2, "r²SCAN": 0.19, "rev-vdW-DF2": -0.07, "PBE0-D3(BJ)": -0.2}, {"member": "amorphous La₂Si₂O₇", "note": "With the gas taken from the path's start, the film relaxes to a form 0.98 eV over its first, so energies over the bare film may be too high by as much.", "r²SCAN+rVV10": -0.06, "r²SCAN": 0.29, "rev-vdW-DF2": 0.07, "PBE0-D3(BJ)": -0.09}, {"member": "amorphous MgSiO₃", "r²SCAN+rVV10": 0.15, "r²SCAN": 0.48, "rev-vdW-DF2": 0.46, "PBE0-D3(BJ)": 0.1}, {"member": "amorphous SiOCN with 11% H", "r²SCAN+rVV10": -0.39, "r²SCAN": -0.09, "rev-vdW-DF2": -0.31, "PBE0-D3(BJ)": -0.35}, {"member": "amorphous SiO₂", "r²SCAN+rVV10": -0.41, "r²SCAN": -0.15, "rev-vdW-DF2": -0.27, "PBE0-D3(BJ)": -0.45}, {"member": "amorphous SiO₂ of low density", "r²SCAN+rVV10": -0.27, "r²SCAN": -0.05, "rev-vdW-DF2": -0.08, "PBE0-D3(BJ)": -0.32}, {"member": "amorphous SiO₂ of ordinary density, built by bond switching", "r²SCAN+rVV10": -0.23, "r²SCAN": 0.04, "rev-vdW-DF2": 0.0, "PBE0-D3(BJ)": -0.2}, {"member": "amorphous SiO₂ with one OH group to six Si", "r²SCAN+rVV10": -0.24, "r²SCAN": 0.03, "rev-vdW-DF2": -0.28, "PBE0-D3(BJ)": -0.21}, {"member": "amorphous SiOₓ with x = 1.5", "r²SCAN+rVV10": -0.25, "r²SCAN": 0.04, "rev-vdW-DF2": -0.16, "PBE0-D3(BJ)": -0.21}, {"member": "amorphous SiOₓ with x = 1.75", "r²SCAN+rVV10": -0.36, "r²SCAN": -0.07, "rev-vdW-DF2": -0.16, "PBE0-D3(BJ)": -0.33}, {"member": "amorphous Si₂N₂O", "note": "M and X stay bonded.", "r²SCAN+rVV10": -0.33, "r²SCAN": 0.04, "rev-vdW-DF2": -0.24, "PBE0-D3(BJ)": -0.4}, {"member": "amorphous Si₄O₅N₂", "r²SCAN+rVV10": -0.56, "r²SCAN": -0.24, "rev-vdW-DF2": -0.48, "PBE0-D3(BJ)": -0.51}, {"member": "amorphous Zn₂SiO₄", "r²SCAN+rVV10": -0.48, "r²SCAN": -0.09, "rev-vdW-DF2": -0.28, "PBE0-D3(BJ)": -0.37}, {"member": "amorphous silicon oxycarbide with 9% C and no H", "r²SCAN+rVV10": -1.05, "r²SCAN": -0.79, "rev-vdW-DF2": -0.71, "PBE0-D3(BJ)": -1.18}, {"member": "borophosphosilicate glass with three B and two P to 14 Si", "r²SCAN+rVV10": -0.3, "r²SCAN": -0.01, "rev-vdW-DF2": -0.14, "PBE0-D3(BJ)": -0.27}, {"member": "borosilicate glass with four B to 15 Si", "r²SCAN+rVV10": -0.38, "r²SCAN": -0.1, "rev-vdW-DF2": -0.2, "PBE0-D3(BJ)": -0.36}, {"member": "densified amorphous SiO₂", "r²SCAN+rVV10": -0.31, "r²SCAN": 0.01, "rev-vdW-DF2": -0.04, "PBE0-D3(BJ)": -0.33}, {"member": "fluorosilicate glass (SiOF) with 7% F", "r²SCAN+rVV10": -0.24, "r²SCAN": -0.02, "rev-vdW-DF2": -0.22, "PBE0-D3(BJ)": -0.22}, {"member": "organosilicate glass (SiCOH) with CH₂ as a quarter of its bridges", "r²SCAN+rVV10": 0.07, "r²SCAN": 0.27, "rev-vdW-DF2": 0.12, "PBE0-D3(BJ)": 0.0}, {"member": "organosilicate glass (SiCOH) with one methyl group to each Si", "r²SCAN+rVV10": -0.32, "r²SCAN": -0.12, "rev-vdW-DF2": -0.32, "PBE0-D3(BJ)": -0.33}, {"member": "organosilicate glass (SiCOH) with one methyl group to three Si", "r²SCAN+rVV10": -0.39, "r²SCAN": -0.22, "rev-vdW-DF2": -0.35, "PBE0-D3(BJ)": -0.44}, {"member": "organosilicate glass (SiCOH) with two methyl groups to three Si", "r²SCAN+rVV10": -0.25, "r²SCAN": -0.01, "rev-vdW-DF2": -0.23, "PBE0-D3(BJ)": -0.23}, {"member": "phosphosilicate glass with one P to eight Si", "r²SCAN+rVV10": -0.27, "r²SCAN": -0.02, "rev-vdW-DF2": -0.18, "PBE0-D3(BJ)": -0.26}, {"member": "porous organosilicate glass (SiCOH) with two methyl groups to three Si", "r²SCAN+rVV10": -0.22, "r²SCAN": -0.07, "rev-vdW-DF2": -0.23, "PBE0-D3(BJ)": -0.25}], "agreement": {"margin": 0.1, "all methods": {"on_each_member's_sign": {"agree": 6, "disagree": 1, "too_close_to_tell": 19}, "on_each_pair's_order": {"agree": 165, "disagree": 6, "too_close_to_tell": 154}}, "r²SCAN against r²SCAN+rVV10": {"on_each_member's_sign": {"agree": 7, "disagree": 1, "too_close_to_tell": 18}, "on_each_pair's_order": {"agree": 179, "disagree": 1, "too_close_to_tell": 145}, "mean_difference": 0.28, "mean_absolute_difference_as_percent_of_the_mean_size": 87.0, "mean_absolute_difference_in_changes_between_members_as_percent_of_their_mean_size": 30.7}, "rev-vdW-DF2 against r²SCAN+rVV10": {"on_each_member's_sign": {"agree": 19, "disagree": 0, "too_close_to_tell": 7}, "on_each_pair's_order": {"agree": 178, "disagree": 1, "too_close_to_tell": 146}, "mean_difference": 0.128, "mean_absolute_difference_as_percent_of_the_mean_size": 41.1, "mean_absolute_difference_in_changes_between_members_as_percent_of_their_mean_size": 47.2}, "PBE0-D3(BJ) against r²SCAN+rVV10": {"on_each_member's_sign": {"agree": 22, "disagree": 0, "too_close_to_tell": 4}, "on_each_pair's_order": {"agree": 195, "disagree": 0, "too_close_to_tell": 130}, "mean_difference": -0.00846, "mean_absolute_difference_as_percent_of_the_mean_size": 12.9, "mean_absolute_difference_in_changes_between_members_as_percent_of_their_mean_size": 23.7}}}, {"quantity": "a typical top over the free gas, in eV", "methods_and_checks": ["Plane-wave PAW DFT in VASP 6.6.1, at Γ, in periodic amorphous cells with no surface, which a learned potential quenched or annealed and DFT relaxed. The learned potential PET-MAD searched the bonds, and r²SCAN+rVV10 repeated a few. The other methods are single points at its structures. A molecule H–Y splits across a bond M–X, to give M–Y and X–H. It reacts, with no second one to help it, and energies have no zero-point term. A top is a path's highest saddle, and its barrier counts from the lowest minimum found before it, inside the film. A lowest value is among the few bonds that DFT repeated, and a typical one is a mean over about three near the potential's median. Energies over the free gas include the strain of making room in a cell of fixed volume, which a surface would spare, and which can outweigh the bonds' own energies in a dense film or for a large molecule. At a metal, Y usually ends among several cations, of which M is only one and needn't be the nearest, so a film's different bonds can give much the same products. In a silicate X may have no second Si, so that the reaction there cuts no bridge between two Si. These reactions missed our thin check against measurements: the lowest energies of reaction were about 1.1 eV (530%) too low, the measured ones lay between our lowest and typical ones, and one of three orders was wrong. In small molecules all four functionals put such tops about 0.2 eV (15%) under CCSD(T)'s, so their agreement doesn't bound the error. A typical value is also unsure by about 0.2 eV (11 to 27%), from the choice of bonds. In films with a metal, a harder search moved values by up to 0.4 eV (about half their size), and a large molecule's typical ones by far more."], "members": [{"member": "amorphous Al₂SiO₅", "note": "It's over 2 bonds. The potential found a path of this reaction's own at only 12 of 24 random bonds. Of the 3 typical bonds studied, the molecule splits at another bond first at 1. A doubt at one of them: With the gas taken from the path's start, the film relaxes to a form 0.13 eV over its first, so energies over the bare film may be too high by as much, and the barrier off by as much. A doubt at one of them: With the gas taken from the path's start, the film relaxes to a form 0.11 eV over its first, so energies over the bare film may be too high by as much, and the barrier off by as much.", "r²SCAN+rVV10": 2.08, "r²SCAN": 2.42, "rev-vdW-DF2": 2.03, "PBE0-D3(BJ)": 2.09}, {"member": "amorphous HfSiO₄", "note": "It's over 2 bonds. The potential found a path of this reaction's own at only 7 of 24 random bonds. Of the 3 typical bonds studied, the molecule splits at another bond first at 1. M and X stay bonded at 1 of them.", "r²SCAN+rVV10": 2.2, "r²SCAN": 2.58, "rev-vdW-DF2": 2.27, "PBE0-D3(BJ)": 2.21}, {"member": "amorphous Hf₂Si₂O₅N₂", "note": "Of the 3 typical bonds studied, the molecule falls apart with no barrier once it's put there at 1 and splits at another bond first at 1."}, {"member": "amorphous La₂Si₂O₇", "note": "Of the 2 typical bonds studied, the molecule splits at another bond first at 1."}, {"member": "amorphous MgSiO₃", "note": "Of the 3 typical bonds studied, the molecule splits at another bond first at 2 and falls apart with no barrier once it's put there at 1."}, {"member": "amorphous SiOCN with 11% H", "note": "It's over 3 bonds. The potential found a path of this reaction's own at only 14 of 24 random bonds. M and X stay bonded at 2 of them. A doubt at one of them: The path's stretches weren't all joined by saddles' own descents, so it may have a further hump.", "r²SCAN+rVV10": 1.81, "r²SCAN": 2.12, "rev-vdW-DF2": 1.77, "PBE0-D3(BJ)": 1.79}, {"member": "amorphous SiO₂", "note": "It's over 3 bonds. M and X stay bonded at 1 of them.", "r²SCAN+rVV10": 1.56, "r²SCAN": 1.84, "rev-vdW-DF2": 1.5, "PBE0-D3(BJ)": 1.6}, {"member": "amorphous SiO₂ of low density", "note": "It's over 3 bonds.", "r²SCAN+rVV10": 1.68, "r²SCAN": 1.91, "rev-vdW-DF2": 1.63, "PBE0-D3(BJ)": 1.69}, {"member": "amorphous SiO₂ of ordinary density, built by bond switching", "note": "It's over 3 bonds. M and X stay bonded at 2 of them.", "r²SCAN+rVV10": 1.79, "r²SCAN": 2.08, "rev-vdW-DF2": 1.82, "PBE0-D3(BJ)": 1.83}, {"member": "amorphous SiO₂ with one OH group to six Si", "note": "It's over 3 bonds. M and X stay bonded at 1 of them. A doubt at one of them: With the gas taken from the path's start, the film relaxes to a form 0.18 eV over its first, so energies over the bare film may be too high by as much, and the barrier off by as much.", "r²SCAN+rVV10": 1.61, "r²SCAN": 1.91, "rev-vdW-DF2": 1.65, "PBE0-D3(BJ)": 1.7}, {"member": "amorphous SiOₓ with x = 1.5", "note": "It's over 2 bonds. M and X stay bonded at 1 of them.", "r²SCAN+rVV10": 1.38, "r²SCAN": 1.68, "rev-vdW-DF2": 1.37, "PBE0-D3(BJ)": 1.42}, {"member": "amorphous SiOₓ with x = 1.75", "note": "It's over 3 bonds.", "r²SCAN+rVV10": 1.72, "r²SCAN": 2.01, "rev-vdW-DF2": 1.72, "PBE0-D3(BJ)": 1.78}, {"member": "amorphous Si₂N₂O", "note": "It's over 2 bonds. The potential found a path of this reaction's own at only 10 of 24 random bonds. Of the 3 typical bonds studied, the molecule splits at another bond first at 1. M and X stay bonded at 1 of them.", "r²SCAN+rVV10": 3.08, "r²SCAN": 3.46, "rev-vdW-DF2": 2.95, "PBE0-D3(BJ)": 2.93}, {"member": "amorphous Si₄O₅N₂", "note": "It's over 3 bonds. The potential found a path of this reaction's own at only 15 of 24 random bonds. M and X stay bonded at 1 of them. A doubt at one of them: The path's stretches weren't all joined by saddles' own descents, so it may have a further hump.", "r²SCAN+rVV10": 1.66, "r²SCAN": 1.99, "rev-vdW-DF2": 1.65, "PBE0-D3(BJ)": 1.65}, {"member": "amorphous Zn₂SiO₄", "note": "Of the 3 typical bonds studied, the molecule splits at another bond first at 1 and falls apart with no barrier once it's put there at 2."}, {"member": "amorphous silicon oxycarbide with 9% C and no H", "note": "It's over 3 bonds. M and X stay bonded at 1 of them.", "r²SCAN+rVV10": 1.66, "r²SCAN": 1.98, "rev-vdW-DF2": 1.72, "PBE0-D3(BJ)": 1.62}, {"member": "borophosphosilicate glass with three B and two P to 14 Si", "note": "It's over 3 bonds. M and X stay bonded at 1 of them.", "r²SCAN+rVV10": 1.53, "r²SCAN": 1.84, "rev-vdW-DF2": 1.59, "PBE0-D3(BJ)": 1.59}, {"member": "borosilicate glass with four B to 15 Si", "note": "It's over 3 bonds.", "r²SCAN+rVV10": 1.51, "r²SCAN": 1.81, "rev-vdW-DF2": 1.49, "PBE0-D3(BJ)": 1.55}, {"member": "densified amorphous SiO₂", "note": "It's over 3 bonds. M and X stay bonded at 2 of them.", "r²SCAN+rVV10": 2.33, "r²SCAN": 2.68, "rev-vdW-DF2": 2.34, "PBE0-D3(BJ)": 2.4}, {"member": "fluorosilicate glass (SiOF) with 7% F", "note": "It's over 3 bonds. M and X stay bonded at 1 of them.", "r²SCAN+rVV10": 1.62, "r²SCAN": 1.91, "rev-vdW-DF2": 1.59, "PBE0-D3(BJ)": 1.72}, {"member": "organosilicate glass (SiCOH) with CH₂ as a quarter of its bridges", "note": "It's over 3 bonds. M and X stay bonded at 3 of them. A doubt at one of them: The path's stretches weren't all joined by saddles' own descents, so it may have a further hump. The path's own end is only 0.05 eV under its top, so the way on to the products' lowest form may pass higher.", "r²SCAN+rVV10": 1.58, "r²SCAN": 1.86, "rev-vdW-DF2": 1.54, "PBE0-D3(BJ)": 1.61}, {"member": "organosilicate glass (SiCOH) with one methyl group to each Si", "note": "It's over 3 bonds.", "r²SCAN+rVV10": 1.25, "r²SCAN": 1.51, "rev-vdW-DF2": 1.21, "PBE0-D3(BJ)": 1.29}, {"member": "organosilicate glass (SiCOH) with one methyl group to three Si", "note": "It's over 3 bonds. A doubt at one of them: The path's stretches weren't all joined by saddles' own descents, so it may have a further hump.", "r²SCAN+rVV10": 1.46, "r²SCAN": 1.71, "rev-vdW-DF2": 1.42, "PBE0-D3(BJ)": 1.49}, {"member": "organosilicate glass (SiCOH) with two methyl groups to three Si", "note": "It's over 3 bonds.", "r²SCAN+rVV10": 1.26, "r²SCAN": 1.52, "rev-vdW-DF2": 1.23, "PBE0-D3(BJ)": 1.31}, {"member": "phosphosilicate glass with one P to eight Si", "note": "It's over 3 bonds. A doubt at one of them: The path's own end is only 0.07 eV under its top, so the way on to the products' lowest form may pass higher.", "r²SCAN+rVV10": 1.72, "r²SCAN": 2.03, "rev-vdW-DF2": 1.69, "PBE0-D3(BJ)": 1.79}, {"member": "porous organosilicate glass (SiCOH) with two methyl groups to three Si", "note": "It's over 3 bonds.", "r²SCAN+rVV10": 1.2, "r²SCAN": 1.4, "rev-vdW-DF2": 1.16, "PBE0-D3(BJ)": 1.24}], "agreement": {"margin": 0.1, "all methods": {"on_each_member's_sign": {"agree": 22, "disagree": 0}, "on_each_pair's_order": {"agree": 164, "disagree": 0, "too_close_to_tell": 67}}, "r²SCAN against r²SCAN+rVV10": {"on_each_member's_sign": {"agree": 22, "disagree": 0}, "on_each_pair's_order": {"agree": 174, "disagree": 0, "too_close_to_tell": 57}, "mean_difference": 0.298, "mean_absolute_difference_as_percent_of_the_mean_size": 17.4, "mean_absolute_difference_in_changes_between_members_as_percent_of_their_mean_size": 11.7}, "rev-vdW-DF2 against r²SCAN+rVV10": {"on_each_member's_sign": {"agree": 22, "disagree": 0}, "on_each_pair's_order": {"agree": 173, "disagree": 0, "too_close_to_tell": 58}, "mean_difference": -0.0159, "mean_absolute_difference_as_percent_of_the_mean_size": 2.4, "mean_absolute_difference_in_changes_between_members_as_percent_of_their_mean_size": 12.2}, "PBE0-D3(BJ) against r²SCAN+rVV10": {"on_each_member's_sign": {"agree": 22, "disagree": 0}, "on_each_pair's_order": {"agree": 171, "disagree": 0, "too_close_to_tell": 60}, "mean_difference": 0.0277, "mean_absolute_difference_as_percent_of_the_mean_size": 2.8, "mean_absolute_difference_in_changes_between_members_as_percent_of_their_mean_size": 12.4}}}, {"quantity": "a typical barrier, in eV", "methods_and_checks": ["Plane-wave PAW DFT in VASP 6.6.1, at Γ, in periodic amorphous cells with no surface, which a learned potential quenched or annealed and DFT relaxed. The learned potential PET-MAD searched the bonds, and r²SCAN+rVV10 repeated a few. The other methods are single points at its structures. A molecule H–Y splits across a bond M–X, to give M–Y and X–H. It reacts, with no second one to help it, and energies have no zero-point term. A top is a path's highest saddle, and its barrier counts from the lowest minimum found before it, inside the film. A lowest value is among the few bonds that DFT repeated, and a typical one is a mean over about three near the potential's median. Energies over the free gas include the strain of making room in a cell of fixed volume, which a surface would spare, and which can outweigh the bonds' own energies in a dense film or for a large molecule. At a metal, Y usually ends among several cations, of which M is only one and needn't be the nearest, so a film's different bonds can give much the same products. In a silicate X may have no second Si, so that the reaction there cuts no bridge between two Si. These reactions missed our thin check against measurements: the lowest energies of reaction were about 1.1 eV (530%) too low, the measured ones lay between our lowest and typical ones, and one of three orders was wrong. In small molecules all four functionals put such tops about 0.2 eV (15%) under CCSD(T)'s, so their agreement doesn't bound the error. A typical value is also unsure by about 0.2 eV (11 to 27%), from the choice of bonds. In films with a metal, a harder search moved values by up to 0.4 eV (about half their size), and a large molecule's typical ones by far more."], "members": [{"member": "amorphous Al₂SiO₅", "note": "It's over 2 bonds. The potential found a path of this reaction's own at only 12 of 24 random bonds. Of the 3 typical bonds studied, the molecule splits at another bond first at 1. A doubt at one of them: With the gas taken from the path's start, the film relaxes to a form 0.13 eV over its first, so energies over the bare film may be too high by as much, and the barrier off by as much. A doubt at one of them: With the gas taken from the path's start, the film relaxes to a form 0.11 eV over its first, so energies over the bare film may be too high by as much, and the barrier off by as much.", "r²SCAN+rVV10": 2.14, "r²SCAN": 2.16, "rev-vdW-DF2": 1.93, "PBE0-D3(BJ)": 2.12}, {"member": "amorphous HfSiO₄", "note": "It's over 2 bonds. The potential found a path of this reaction's own at only 7 of 24 random bonds. Of the 3 typical bonds studied, the molecule splits at another bond first at 1. M and X stay bonded at 1 of them.", "r²SCAN+rVV10": 1.3, "r²SCAN": 1.31, "rev-vdW-DF2": 1.21, "PBE0-D3(BJ)": 1.3}, {"member": "amorphous Hf₂Si₂O₅N₂", "note": "Of the 3 typical bonds studied, the molecule falls apart with no barrier once it's put there at 1 and splits at another bond first at 1."}, {"member": "amorphous La₂Si₂O₇", "note": "Of the 2 typical bonds studied, the molecule splits at another bond first at 1."}, {"member": "amorphous MgSiO₃", "note": "Of the 3 typical bonds studied, the molecule splits at another bond first at 2 and falls apart with no barrier once it's put there at 1."}, {"member": "amorphous SiOCN with 11% H", "note": "It's over 3 bonds. The potential found a path of this reaction's own at only 14 of 24 random bonds. M and X stay bonded at 2 of them. A doubt at one of them: The path's stretches weren't all joined by saddles' own descents, so it may have a further hump.", "r²SCAN+rVV10": 1.99, "r²SCAN": 2.02, "rev-vdW-DF2": 1.86, "PBE0-D3(BJ)": 1.98}, {"member": "amorphous SiO₂", "note": "It's over 3 bonds. M and X stay bonded at 1 of them.", "r²SCAN+rVV10": 1.82, "r²SCAN": 1.84, "rev-vdW-DF2": 1.69, "PBE0-D3(BJ)": 1.84}, {"member": "amorphous SiO₂ of low density", "note": "It's over 3 bonds.", "r²SCAN+rVV10": 2.03, "r²SCAN": 2.05, "rev-vdW-DF2": 1.94, "PBE0-D3(BJ)": 2.04}, {"member": "amorphous SiO₂ of ordinary density, built by bond switching", "note": "It's over 3 bonds. M and X stay bonded at 2 of them.", "r²SCAN+rVV10": 1.82, "r²SCAN": 1.84, "rev-vdW-DF2": 1.76, "PBE0-D3(BJ)": 1.82}, {"member": "amorphous SiO₂ with one OH group to six Si", "note": "It's over 3 bonds. M and X stay bonded at 1 of them. A doubt at one of them: With the gas taken from the path's start, the film relaxes to a form 0.18 eV over its first, so energies over the bare film may be too high by as much, and the barrier off by as much.", "r²SCAN+rVV10": 1.8, "r²SCAN": 1.85, "rev-vdW-DF2": 1.8, "PBE0-D3(BJ)": 1.86}, {"member": "amorphous SiOₓ with x = 1.5", "note": "It's over 2 bonds. M and X stay bonded at 1 of them.", "r²SCAN+rVV10": 1.38, "r²SCAN": 1.39, "rev-vdW-DF2": 1.24, "PBE0-D3(BJ)": 1.39}, {"member": "amorphous SiOₓ with x = 1.75", "note": "It's over 3 bonds.", "r²SCAN+rVV10": 1.62, "r²SCAN": 1.63, "rev-vdW-DF2": 1.5, "PBE0-D3(BJ)": 1.65}, {"member": "amorphous Si₂N₂O", "note": "It's over 2 bonds. The potential found a path of this reaction's own at only 10 of 24 random bonds. Of the 3 typical bonds studied, the molecule splits at another bond first at 1. M and X stay bonded at 1 of them.", "r²SCAN+rVV10": 2.12, "r²SCAN": 2.12, "rev-vdW-DF2": 1.96, "PBE0-D3(BJ)": 2.06}, {"member": "amorphous Si₄O₅N₂", "note": "It's over 3 bonds. The potential found a path of this reaction's own at only 15 of 24 random bonds. M and X stay bonded at 1 of them. A doubt at one of them: The path's stretches weren't all joined by saddles' own descents, so it may have a further hump.", "r²SCAN+rVV10": 1.32, "r²SCAN": 1.34, "rev-vdW-DF2": 1.21, "PBE0-D3(BJ)": 1.32}, {"member": "amorphous Zn₂SiO₄", "note": "Of the 3 typical bonds studied, the molecule splits at another bond first at 1 and falls apart with no barrier once it's put there at 2."}, {"member": "amorphous silicon oxycarbide with 9% C and no H", "note": "It's over 3 bonds. M and X stay bonded at 1 of them.", "r²SCAN+rVV10": 1.68, "r²SCAN": 1.71, "rev-vdW-DF2": 1.68, "PBE0-D3(BJ)": 1.63}, {"member": "borophosphosilicate glass with three B and two P to 14 Si", "note": "It's over 3 bonds. M and X stay bonded at 1 of them.", "r²SCAN+rVV10": 1.96, "r²SCAN": 1.98, "rev-vdW-DF2": 1.91, "PBE0-D3(BJ)": 1.97}, {"member": "borosilicate glass with four B to 15 Si", "note": "It's over 3 bonds.", "r²SCAN+rVV10": 1.6, "r²SCAN": 1.64, "rev-vdW-DF2": 1.53, "PBE0-D3(BJ)": 1.62}, {"member": "densified amorphous SiO₂", "note": "It's over 3 bonds. M and X stay bonded at 2 of them.", "r²SCAN+rVV10": 1.21, "r²SCAN": 1.21, "rev-vdW-DF2": 1.16, "PBE0-D3(BJ)": 1.2}, {"member": "fluorosilicate glass (SiOF) with 7% F", "note": "It's over 3 bonds. M and X stay bonded at 1 of them.", "r²SCAN+rVV10": 1.61, "r²SCAN": 1.63, "rev-vdW-DF2": 1.51, "PBE0-D3(BJ)": 1.64}, {"member": "organosilicate glass (SiCOH) with CH₂ as a quarter of its bridges", "note": "It's over 3 bonds. M and X stay bonded at 3 of them. A doubt at one of them: The path's stretches weren't all joined by saddles' own descents, so it may have a further hump. The path's own end is only 0.05 eV under its top, so the way on to the products' lowest form may pass higher.", "r²SCAN+rVV10": 1.89, "r²SCAN": 1.93, "rev-vdW-DF2": 1.81, "PBE0-D3(BJ)": 1.91}, {"member": "organosilicate glass (SiCOH) with one methyl group to each Si", "note": "It's over 3 bonds.", "r²SCAN+rVV10": 1.6, "r²SCAN": 1.63, "rev-vdW-DF2": 1.54, "PBE0-D3(BJ)": 1.62}, {"member": "organosilicate glass (SiCOH) with one methyl group to three Si", "note": "It's over 3 bonds. A doubt at one of them: The path's stretches weren't all joined by saddles' own descents, so it may have a further hump.", "r²SCAN+rVV10": 1.55, "r²SCAN": 1.57, "rev-vdW-DF2": 1.46, "PBE0-D3(BJ)": 1.55}, {"member": "organosilicate glass (SiCOH) with two methyl groups to three Si", "note": "It's over 3 bonds.", "r²SCAN+rVV10": 1.66, "r²SCAN": 1.7, "rev-vdW-DF2": 1.59, "PBE0-D3(BJ)": 1.69}, {"member": "phosphosilicate glass with one P to eight Si", "note": "It's over 3 bonds. A doubt at one of them: The path's own end is only 0.07 eV under its top, so the way on to the products' lowest form may pass higher.", "r²SCAN+rVV10": 1.97, "r²SCAN": 1.98, "rev-vdW-DF2": 1.83, "PBE0-D3(BJ)": 2.0}, {"member": "porous organosilicate glass (SiCOH) with two methyl groups to three Si", "note": "It's over 3 bonds.", "r²SCAN+rVV10": 1.61, "r²SCAN": 1.65, "rev-vdW-DF2": 1.56, "PBE0-D3(BJ)": 1.65}], "agreement": {"margin": 0.1, "all methods": {"on_each_member's_sign": {"agree": 22, "disagree": 0}, "on_each_pair's_order": {"agree": 167, "disagree": 0, "too_close_to_tell": 64}}, "r²SCAN against r²SCAN+rVV10": {"on_each_member's_sign": {"agree": 22, "disagree": 0}, "on_each_pair's_order": {"agree": 183, "disagree": 0, "too_close_to_tell": 48}, "mean_difference": 0.0227, "mean_absolute_difference_as_percent_of_the_mean_size": 1.3, "mean_absolute_difference_in_changes_between_members_as_percent_of_their_mean_size": 5.0}, "rev-vdW-DF2 against r²SCAN+rVV10": {"on_each_member's_sign": {"agree": 22, "disagree": 0}, "on_each_pair's_order": {"agree": 169, "disagree": 0, "too_close_to_tell": 62}, "mean_difference": -0.0909, "mean_absolute_difference_as_percent_of_the_mean_size": 5.3, "mean_absolute_difference_in_changes_between_members_as_percent_of_their_mean_size": 18.4}, "PBE0-D3(BJ) against r²SCAN+rVV10": {"on_each_member's_sign": {"agree": 22, "disagree": 0}, "on_each_pair's_order": {"agree": 179, "disagree": 0, "too_close_to_tell": 52}, "mean_difference": 0.00818, "mean_absolute_difference_as_percent_of_the_mean_size": 1.3, "mean_absolute_difference_in_changes_between_members_as_percent_of_their_mean_size": 9.8}}}, {"quantity": "a typical energy of reaction, in eV", "methods_and_checks": ["Plane-wave PAW DFT in VASP 6.6.1, at Γ, in periodic amorphous cells with no surface, which a learned potential quenched or annealed and DFT relaxed. The learned potential PET-MAD searched the bonds, and r²SCAN+rVV10 repeated a few. The other methods are single points at its structures. A molecule H–Y splits across a bond M–X, to give M–Y and X–H. It reacts, with no second one to help it, and energies have no zero-point term. A top is a path's highest saddle, and its barrier counts from the lowest minimum found before it, inside the film. A lowest value is among the few bonds that DFT repeated, and a typical one is a mean over about three near the potential's median. Energies over the free gas include the strain of making room in a cell of fixed volume, which a surface would spare, and which can outweigh the bonds' own energies in a dense film or for a large molecule. At a metal, Y usually ends among several cations, of which M is only one and needn't be the nearest, so a film's different bonds can give much the same products. In a silicate X may have no second Si, so that the reaction there cuts no bridge between two Si. These reactions missed our thin check against measurements: the lowest energies of reaction were about 1.1 eV (530%) too low, the measured ones lay between our lowest and typical ones, and one of three orders was wrong. In small molecules all four functionals put such tops about 0.2 eV (15%) under CCSD(T)'s, so their agreement doesn't bound the error. A typical value is also unsure by about 0.2 eV (11 to 27%), from the choice of bonds. In films with a metal, a harder search moved values by up to 0.4 eV (about half their size), and a large molecule's typical ones by far more."], "members": [{"member": "amorphous Al₂SiO₅", "note": "It's over 3 bonds. The potential found a path of this reaction's own at only 12 of 24 random bonds. A doubt at one of them: With the gas taken from the path's start, the film relaxes to a form 0.13 eV over its first, so energies over the bare film may be too high by as much, and the barrier off by as much. A doubt at one of them: With the gas taken from the path's start, the film relaxes to a form 0.11 eV over its first, so energies over the bare film may be too high by as much, and the barrier off by as much.", "r²SCAN+rVV10": 1.55, "r²SCAN": 1.89, "rev-vdW-DF2": 1.6, "PBE0-D3(BJ)": 1.53}, {"member": "amorphous HfSiO₄", "note": "It's over 3 bonds. The potential found a path of this reaction's own at only 7 of 24 random bonds. M and X stay bonded at 1 of them.", "r²SCAN+rVV10": 1.12, "r²SCAN": 1.49, "rev-vdW-DF2": 1.21, "PBE0-D3(BJ)": 1.14}, {"member": "amorphous Hf₂Si₂O₅N₂", "note": "It's over 3 bonds. The potential found a path of this reaction's own at only 4 of 24 random bonds. M and X stay bonded at 1 of them.", "r²SCAN+rVV10": 2.08, "r²SCAN": 2.47, "rev-vdW-DF2": 2.11, "PBE0-D3(BJ)": 1.99}, {"member": "amorphous La₂Si₂O₇", "note": "It's over 2 bonds. The potential found a path of this reaction's own at only 2 of 24 random bonds. A doubt at one of them: With the gas taken from the path's start, the film relaxes to a form 0.27 eV over its first, so energies over the bare film may be too high by as much, and the barrier off by as much.", "r²SCAN+rVV10": 1.94, "r²SCAN": 2.33, "rev-vdW-DF2": 2.07, "PBE0-D3(BJ)": 1.94}, {"member": "amorphous MgSiO₃", "note": "It's over 3 bonds. The potential found a path of this reaction's own at only 7 of 24 random bonds.", "r²SCAN": 1.46, "rev-vdW-DF2": 1.3, "PBE0-D3(BJ)": 1.02}, {"member": "amorphous SiOCN with 11% H", "note": "It's over 3 bonds. The potential found a path of this reaction's own at only 14 of 24 random bonds. M and X stay bonded at 2 of them.", "r²SCAN+rVV10": 1.66, "r²SCAN": 1.97, "rev-vdW-DF2": 1.61, "PBE0-D3(BJ)": 1.62}, {"member": "amorphous SiO₂", "note": "It's over 3 bonds. M and X stay bonded at 1 of them.", "r²SCAN": 1.41, "rev-vdW-DF2": 1.07, "PBE0-D3(BJ)": 1.15}, {"member": "amorphous SiO₂ of low density", "note": "It's over 3 bonds.", "r²SCAN+rVV10": 0.94, "r²SCAN": 1.2, "rev-vdW-DF2": 1.0, "PBE0-D3(BJ)": 0.92}, {"member": "amorphous SiO₂ of ordinary density, built by bond switching", "note": "It's over 3 bonds. M and X stay bonded at 2 of them.", "r²SCAN+rVV10": 1.16, "r²SCAN": 1.44, "rev-vdW-DF2": 1.18, "PBE0-D3(BJ)": 1.16}, {"member": "amorphous SiO₂ with one OH group to six Si", "note": "It's over 3 bonds. M and X stay bonded at 1 of them. A doubt at one of them: With the gas taken from the path's start, the film relaxes to a form 0.18 eV over its first, so energies over the bare film may be too high by as much, and the barrier off by as much.", "r²SCAN+rVV10": 0.68, "r²SCAN": 0.99, "rev-vdW-DF2": 0.66, "PBE0-D3(BJ)": 0.75}, {"member": "amorphous SiOₓ with x = 1.5", "note": "It's over 2 bonds. M and X stay bonded at 1 of them.", "r²SCAN+rVV10": 0.97, "r²SCAN": 1.27, "rev-vdW-DF2": 0.94, "PBE0-D3(BJ)": 1.0}, {"member": "amorphous SiOₓ with x = 1.75", "note": "It's over 3 bonds.", "r²SCAN+rVV10": 1.0, "r²SCAN": 1.29, "rev-vdW-DF2": 1.04, "PBE0-D3(BJ)": 1.04}, {"member": "amorphous Si₂N₂O", "note": "It's over 3 bonds. The potential found a path of this reaction's own at only 10 of 24 random bonds. M and X stay bonded at 1 of them.", "r²SCAN+rVV10": 1.42, "r²SCAN": 1.79, "rev-vdW-DF2": 1.37, "PBE0-D3(BJ)": 1.28}, {"member": "amorphous Si₄O₅N₂", "note": "It's over 3 bonds. The potential found a path of this reaction's own at only 15 of 24 random bonds. M and X stay bonded at 1 of them.", "r²SCAN+rVV10": 1.3, "r²SCAN": 1.63, "rev-vdW-DF2": 1.3, "PBE0-D3(BJ)": 1.28}, {"member": "amorphous Zn₂SiO₄", "note": "It's over 3 bonds. The potential found a path of this reaction's own at only 3 of 24 random bonds. M and X stay bonded at 2 of them. A doubt at one of them: With the gas taken from the path's start, the film relaxes to a form 0.56 eV over its first, so energies over the bare film may be too high by as much.", "r²SCAN+rVV10": 1.54, "r²SCAN": 1.93, "rev-vdW-DF2": 1.75, "PBE0-D3(BJ)": 1.56}, {"member": "amorphous silicon oxycarbide with 9% C and no H", "note": "It's over 3 bonds. M and X stay bonded at 1 of them.", "r²SCAN+rVV10": 0.9, "r²SCAN": 1.19, "rev-vdW-DF2": 1.08, "PBE0-D3(BJ)": 0.77}, {"member": "borophosphosilicate glass with three B and two P to 14 Si", "note": "It's over 3 bonds. M and X stay bonded at 1 of them.", "r²SCAN+rVV10": 1.09, "r²SCAN": 1.41, "rev-vdW-DF2": 1.14, "PBE0-D3(BJ)": 1.15}, {"member": "borosilicate glass with four B to 15 Si", "note": "It's over 3 bonds.", "r²SCAN+rVV10": 0.89, "r²SCAN": 1.19, "rev-vdW-DF2": 0.91, "PBE0-D3(BJ)": 0.94}, {"member": "densified amorphous SiO₂", "note": "It's over 3 bonds. M and X stay bonded at 2 of them.", "r²SCAN+rVV10": 1.85, "r²SCAN": 2.2, "rev-vdW-DF2": 1.88, "PBE0-D3(BJ)": 1.88}, {"member": "fluorosilicate glass (SiOF) with 7% F", "note": "It's over 3 bonds. M and X stay bonded at 1 of them.", "r²SCAN+rVV10": 0.91, "r²SCAN": 1.19, "rev-vdW-DF2": 0.87, "PBE0-D3(BJ)": 0.96}, {"member": "organosilicate glass (SiCOH) with CH₂ as a quarter of its bridges", "note": "It's over 3 bonds. M and X stay bonded at 3 of them.", "r²SCAN+rVV10": 1.09, "r²SCAN": 1.36, "rev-vdW-DF2": 1.1, "PBE0-D3(BJ)": 1.09}, {"member": "organosilicate glass (SiCOH) with one methyl group to each Si", "note": "It's over 3 bonds.", "r²SCAN+rVV10": 0.27, "r²SCAN": 0.51, "rev-vdW-DF2": 0.28, "PBE0-D3(BJ)": 0.27}, {"member": "organosilicate glass (SiCOH) with one methyl group to three Si", "note": "It's over 3 bonds.", "r²SCAN+rVV10": 0.91, "r²SCAN": 1.18, "rev-vdW-DF2": 0.94, "PBE0-D3(BJ)": 0.94}, {"member": "organosilicate glass (SiCOH) with two methyl groups to three Si", "note": "It's over 3 bonds.", "r²SCAN+rVV10": 0.43, "r²SCAN": 0.7, "rev-vdW-DF2": 0.49, "PBE0-D3(BJ)": 0.44}, {"member": "phosphosilicate glass with one P to eight Si", "note": "It's over 3 bonds.", "r²SCAN+rVV10": 0.7, "r²SCAN": 1.0, "rev-vdW-DF2": 0.82, "PBE0-D3(BJ)": 0.72}, {"member": "porous organosilicate glass (SiCOH) with two methyl groups to three Si", "note": "It's over 3 bonds.", "r²SCAN+rVV10": 0.42, "r²SCAN": 0.65, "rev-vdW-DF2": 0.47, "PBE0-D3(BJ)": 0.45}]}]}